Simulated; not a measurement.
{"pair": "Br–Nb", "atomic_numbers": [35, 41], "series": ["Short-range repulsion between Br and another atom", "Short-range repulsion between Nb and another atom"], "about": "The energy of two neutral atoms as they're pushed together, over that of the separate atoms in the same method. It sets how an ion scatters and slows in plasma etching, sputtering and implantation. Each value is that of the lowest electronic state found with the nuclei at rest. A real collision can be too fast to stay in that state, and can eject electrons, and in a solid the neighbours change the last few eV.", "method": "All-electron calculations in PySCF, spin-unrestricted, with scalar relativity (spin-free X2C), Gaussian nuclei, density fitting and no spin–orbit coupling. The basis is Dyall's uncontracted all-electron triple-zeta one, to which we added even-tempered diffuse functions, and d and f functions in its gaps. It has no counterpoise correction. Of the functionals, r²SCAN is the main one, and only ωB97M-V has a term for dispersion.", "search": "At each distance r²SCAN searched the spins and the numbers of filled σ, π, δ and φ orbitals, in the like double-zeta basis, with real orbitals and the symmetry C2v. It moved one electron at a time, tried the neighbouring distances' configurations and orbitals, and tried opposite spins on the two atoms. The other methods ranked up to twelve of its configurations within 2 eV of its lowest, in that basis. Its own lowest few and each of theirs were then run in the triple-zeta basis, where each method gives its lowest. They all start from r²SCAN's orbitals, so they can miss a state that it puts higher or lacks, as where Hartree–Fock would part the two spins further, or slide into another of the same symmetry. No solution's stability was tested, so one may be a saddle point, and too high. For each free atom, up to eight within 2 eV were run in every method. A d-block atom was also run from every high-spin filling of its s and d orbitals, and of their hybrids. Under about 100 eV, Hartree–Fock then made a like search of its own for the pair, and gives the lower of its two results. MP2 and CCSD(T) weren't run on that search's states.", "correlated_methods": "CCSD(T) is unrestricted MP2 in the triple-zeta basis, plus the difference between CCSD(T) and MP2 in the double-zeta one, without its highest empty orbitals. For the pair it's the lowest over the configurations that are lowest in r²SCAN, ωB97M-V or MP2. A run with an amplitude over 0.6 has broken down, and isn't counted, for the pair or for an atom. CCSD(T) also needs the same Hartree–Fock determinant in both bases. So under 100 eV it isn't given where a jump in the difference between their MP2 correlation energies suggests otherwise, as at about 0.2% of points. MP2 and CCSD(T) correlate the outer 30 of the 76 electrons, and are given only at distances where a gap still lies between those and the rest. In MP2 tests of four heavy pairs that freeze shallow shells, that raised the repulsion by up to 4% at 20 to 110 eV, and by up to 16% at a few eV.", "formulas": "ZBL, Kr–C and Molière aren't calculations of this pair. They're the general screened Coulomb formulas that simulators of sputtering and implantation use, with the last two on Firsov's screening length, as in SDTrimSP's manual (Mutzke et al., report IPP 2019-02).", "numerical_checks": "A sample of 89 pairs was searched again, about twice as widely. Atoms with open d shells are the hardest to search, and there is one such atom in 39 of those pairs, and two in 14. Of the sample's 1845 distances, the second search was over 0.05 eV lower at 5 (at worst by 0.08 eV, for Mg–La at 2.2 Å, or 4% of its energy of 2.11 eV), and the first at 4 (at worst by 0.12 eV, for Br–Zr at 2 Å, or 7.1% of its energy of -1.67 eV). At 24 test geometries of 12 pairs, a much finer grid, exact integrals on the same density, and dropping fewer nearly dependent functions each moved r²SCAN's repulsion by at most 0.004 eV, and at most 0.7%.", "lab_check": "This sort of pair hasn't been checked against measurements, which we have only for pairs of noble gases. Pairs of noble gases missed our check against 26 curves of 14 pairs, which were fitted to the scattering of fast beams between 1954 and 1974, and mostly come from one review (Leonas, Sov. Phys. Usp. 15, 266 (1973)). At the middles of those curves, from 0.4 to 78 eV, r²SCAN's closest approach is off by a mean 5.4% (the mark was 5%, the signed mean is +3.7% and the worst 13%), CCSD(T)'s by 5.4% and the ZBL formula's by 9.7%. In its changes between pairs, of a mean 0.61 Å, r²SCAN is off by 21% (the mark was a third), with the right sign in 219 of the 222 over 0.1 Å.", "doubts": ["Some of these results are doubtful; see the notes after them."], "free_atoms_in_r²SCAN": {"Br": {"spin": 1, "highest_filled_level_eV": -7.75}, "Nb": {"spin": 5, "highest_filled_level_eV": -3.62}}, "energies_eV": [{"distance_Å": 0.3, "r²SCAN": 9037.2, "LDA": 9014.4, "PBE0": 9032.5, "ωB97M-V": 9037.5, "Hartree–Fock": 9051.4, "ZBL": 9108.0, "Kr–C": 8829.5, "Molière": 9281.1}, {"distance_Å": 0.35, "r²SCAN": 6038.9, "LDA": 6019.7, "PBE0": 6034.5, "ωB97M-V": 6038.9, "Hartree–Fock": 6050.2, "ZBL": 6124.0, "Kr–C": 5944.6, "Molière": 6524.2}, {"distance_Å": 0.4, "r²SCAN": 4202.7, "LDA": 4186.9, "PBE0": 4199.3, "ωB97M-V": 4202.9, "Hartree–Fock": 4212.2, "MP2": 4206.7, "CCSD(T)": 4208.1, "ZBL": 4260.3, "Kr–C": 4130.7, "Molière": 4732.0}, {"distance_Å": 0.45, "r²SCAN": 3056.2, "LDA": 3042.9, "PBE0": 3053.6, "ωB97M-V": 3056.4, "Hartree–Fock": 3065.4, "MP2": 3059.8, "CCSD(T)": 3061.1, "ZBL": 3046.0, "Kr–C": 2944.2, "Molière": 3509.7}, {"distance_Å": 0.5, "r²SCAN": 2221.8, "LDA": 2211.3, "PBE0": 2220.2, "ωB97M-V": 2222.5, "Hartree–Fock": 2230.3, "MP2": 2223.6, "CCSD(T)": 2225.3, "ZBL": 2226.8, "Kr–C": 2143.4, "Molière": 2646.5}, {"distance_Å": 0.6, "r²SCAN": 1184.0, "LDA": 1176.3, "PBE0": 1183.0, "ωB97M-V": 1184.4, "Hartree–Fock": 1189.6, "MP2": 1183.0, "CCSD(T)": 1184.4, "ZBL": 1253.9, "Kr–C": 1195.2, "Molière": 1558.0}, {"distance_Å": 0.7, "r²SCAN": 688.1, "LDA": 682.0, "PBE0": 687.6, "ωB97M-V": 688.5, "Hartree–Fock": 693.6, "MP2": 686.8, "CCSD(T)": 688.2, "ZBL": 744.0, "Kr–C": 702.4, "Molière": 947.0}, {"distance_Å": 0.8, "r²SCAN": 428.5, "LDA": 423.2, "PBE0": 428.1, "ωB97M-V": 428.9, "Hartree–Fock": 434.1, "MP2": 427.3, "CCSD(T)": 428.7, "ZBL": 459.0, "Kr–C": 429.2, "Molière": 588.4}, {"distance_Å": 0.9, "r²SCAN": 276.8, "LDA": 271.9, "PBE0": 276.5, "ωB97M-V": 277.1, "Hartree–Fock": 282.6, "MP2": 275.5, "CCSD(T)": 277.0, "ZBL": 291.9, "Kr–C": 269.9, "Molière": 371.6}, {"distance_Å": 1.0, "r²SCAN": 181.1, "LDA": 176.5, "PBE0": 180.7, "ωB97M-V": 181.3, "Hartree–Fock": 187.0, "MP2": 179.6, "CCSD(T)": 181.1, "ZBL": 190.3, "Kr–C": 173.5, "Molière": 237.6}, {"distance_Å": 1.1, "r²SCAN": 119.3, "LDA": 115.2, "PBE0": 119.0, "ωB97M-V": 119.5, "Hartree–Fock": 125.5, "MP2": 117.4, "CCSD(T)": 119.3, "ZBL": 126.8, "Kr–C": 113.4, "Molière": 153.5}, {"distance_Å": 1.2, "r²SCAN": 78.91, "LDA": 75.61, "PBE0": 78.77, "ωB97M-V": 79.24, "Hartree–Fock": 83.63, "MP2": 77.66, "CCSD(T)": 79.04, "ZBL": 86.12, "Kr–C": 75.07, "Molière": 100.0}, {"distance_Å": 1.3, "r²SCAN": 51.5, "LDA": 48.46, "PBE0": 51.29, "ωB97M-V": 51.54, "Hartree–Fock": 56.16, "MP2": 50.45, "CCSD(T)": 51.42, "ZBL": 59.52, "Kr–C": 50.19, "Molière": 65.61}, {"distance_Å": 1.4, "r²SCAN": 32.84, "LDA": 30.11, "PBE0": 32.64, "ωB97M-V": 32.79, "Hartree–Fock": 37.21, "MP2": 31.71, "CCSD(T)": 32.64, "ZBL": 41.79, "Kr–C": 33.82, "Molière": 43.29}, {"distance_Å": 1.5, "r²SCAN": 20.43, "LDA": 17.96, "PBE0": 20.25, "ωB97M-V": 20.3, "Hartree–Fock": 24.41, "MP2": 19.33, "CCSD(T)": 20.15, "ZBL": 29.77, "Kr–C": 22.94, "Molière": 28.72}, {"distance_Å": 1.6, "r²SCAN": 12.11, "LDA": 9.859, "PBE0": 11.96, "ωB97M-V": 11.91, "Hartree–Fock": 15.64, "MP2": 11.11, "CCSD(T)": 11.76, "ZBL": 21.49, "Kr–C": 15.64, "Molière": 19.13}, {"distance_Å": 1.8, "r²SCAN": 2.625, "LDA": 0.943, "PBE0": 2.632, "ωB97M-V": 2.52, "Hartree–Fock": 5.235, "MP2": 2.16, "CCSD(T)": 2.416, "ZBL": 11.6, "Kr–C": 7.369, "Molière": 8.589}, {"distance_Å": 2.0, "r²SCAN": -1.77, "LDA": -2.888, "PBE0": -1.727, "ωB97M-V": -1.617, "Hartree–Fock": 0.271, "MP2": -2.066, "CCSD(T)": -1.744, "ZBL": 6.517, "Kr–C": 3.518, "Molière": 3.904}, {"distance_Å": 2.2, "r²SCAN": -3.536, "LDA": -4.402, "PBE0": -3.468, "ωB97M-V": -3.431, "Hartree–Fock": -1.933, "MP2": -3.695, "CCSD(T)": -3.513, "ZBL": 3.776, "Kr–C": 1.698, "Molière": 1.792}], "closest_approach": {"about": "The turning point of a head-on collision with that energy in the centre-of-mass frame, by interpolating each method's energies.", "values": [{"energy_eV": 1, "distance_Å": {"r²SCAN": 1.857, "LDA": 1.798, "PBE0": 1.857, "ωB97M-V": 1.856, "Hartree–Fock": 1.958, "MP2": 1.841, "CCSD(T)": 1.852, "ZBL": 2.724, "Kr–C": 2.347, "Molière": 2.351}, "formulas'_errors_in_%_of_r²SCAN's_distance": {"ZBL": 46.7, "Kr–C": 26.4, "Molière": 26.6}, "of_the_methods_but_Hartree–Fock": {"spread_in_%_of_r²SCAN's_distance": 3.2, "against_ZBL": "all stop the atoms closer together"}}, {"energy_eV": 3, "distance_Å": {"r²SCAN": 1.788, "LDA": 1.736, "PBE0": 1.788, "ωB97M-V": 1.784, "Hartree–Fock": 1.872, "MP2": 1.773, "CCSD(T)": 1.781, "ZBL": 2.287, "Kr–C": 2.044, "Molière": 2.067}, "formulas'_errors_in_%_of_r²SCAN's_distance": {"ZBL": 27.9, "Kr–C": 14.3, "Molière": 15.6}, "of_the_methods_but_Hartree–Fock": {"spread_in_%_of_r²SCAN's_distance": 2.9, "against_ZBL": "all stop the atoms closer together"}}, {"energy_eV": 10, "distance_Å": {"r²SCAN": 1.633, "LDA": 1.598, "PBE0": 1.631, "ωB97M-V": 1.63, "Hartree–Fock": 1.69, "MP2": 1.618, "CCSD(T)": 1.627, "ZBL": 1.85, "Kr–C": 1.718, "Molière": 1.762}, "formulas'_errors_in_%_of_r²SCAN's_distance": {"ZBL": 13.3, "Kr–C": 5.2, "Molière": 7.9}, "of_the_methods_but_Hartree–Fock": {"spread_in_%_of_r²SCAN's_distance": 2.2, "against_ZBL": "all stop the atoms closer together"}}, {"energy_eV": 30, "distance_Å": {"r²SCAN": 1.42, "LDA": 1.401, "PBE0": 1.418, "ωB97M-V": 1.419, "Hartree–Fock": 1.452, "MP2": 1.412, "CCSD(T)": 1.418, "ZBL": 1.498, "Kr–C": 1.431, "Molière": 1.489}, "formulas'_errors_in_%_of_r²SCAN's_distance": {"ZBL": 5.5, "Kr–C": 0.8, "Molière": 4.9}, "of_the_methods_but_Hartree–Fock": {"spread_in_%_of_r²SCAN's_distance": 1.3, "against_ZBL": "all stop the atoms closer together"}}, {"energy_eV": 100, "distance_Å": {"r²SCAN": 1.143, "LDA": 1.134, "PBE0": 1.142, "ωB97M-V": 1.144, "Hartree–Fock": 1.156, "MP2": 1.139, "CCSD(T)": 1.143, "ZBL": 1.161, "Kr–C": 1.13, "Molière": 1.2}, "formulas'_errors_in_%_of_r²SCAN's_distance": {"ZBL": 1.6, "Kr–C": -1.1, "Molière": 5.0}, "of_the_methods_but_Hartree–Fock": {"spread_in_%_of_r²SCAN's_distance": 0.8, "against_ZBL": "all stop the atoms closer together"}}, {"energy_eV": 300, "distance_Å": {"r²SCAN": 0.881, "LDA": 0.877, "PBE0": 0.881, "ωB97M-V": 0.882, "Hartree–Fock": 0.886, "MP2": 0.88, "CCSD(T)": 0.881, "ZBL": 0.894, "Kr–C": 0.877, "Molière": 0.948}, "formulas'_errors_in_%_of_r²SCAN's_distance": {"ZBL": 1.4, "Kr–C": -0.5, "Molière": 7.5}, "of_the_methods_but_Hartree–Fock": {"spread_in_%_of_r²SCAN's_distance": 0.5, "against_ZBL": "all stop the atoms closer together"}}, {"energy_eV": 1000, "distance_Å": {"r²SCAN": 0.63, "LDA": 0.628, "PBE0": 0.629, "ωB97M-V": 0.63, "Hartree–Fock": 0.631, "MP2": 0.629, "CCSD(T)": 0.63, "ZBL": 0.642, "Kr–C": 0.633, "Molière": 0.689}, "formulas'_errors_in_%_of_r²SCAN's_distance": {"ZBL": 2.0, "Kr–C": 0.5, "Molière": 9.4}, "of_the_methods_but_Hartree–Fock": {"spread_in_%_of_r²SCAN's_distance": 0.2, "against_ZBL": "all stop the atoms closer together"}}, {"energy_eV": 3000, "distance_Å": {"r²SCAN": 0.4529, "LDA": 0.4522, "PBE0": 0.4528, "ωB97M-V": 0.4529, "Hartree–Fock": 0.4534, "MP2": 0.4531, "CCSD(T)": 0.4532, "ZBL": 0.4524, "Kr–C": 0.4471, "Molière": 0.4775}, "formulas'_errors_in_%_of_r²SCAN's_distance": {"ZBL": -0.1, "Kr–C": -1.3, "Molière": 5.4}, "of_the_methods_but_Hartree–Fock": {"spread_in_%_of_r²SCAN's_distance": 0.2, "against_ZBL": "they disagree on the sign"}}]}, "momentum_transfer_cross_section": {"about": "The classical scattering integral of 1 − cos θ over the impact area, at that energy in the centre-of-mass frame, by our own quadrature. A calculated curve counts only where it's positive, so the pair's attraction is left out. The nuclear stopping is the energy that the moving atom loses to one at rest, integrated over the impact area, and so is that area times half its loss in a head-on collision. It's for the elements' mean masses, and leaves out electronic stopping.", "values": [{"energy_eV": 100, "area_Å²": {"r²SCAN": 4.78, "LDA": 4.7, "PBE0": 4.77, "ωB97M-V": 4.78, "Hartree–Fock": 4.91, "MP2": 4.74, "CCSD(T)": 4.78, "ZBL": 4.93, "Kr–C": 4.64, "Molière": 5.16}, "formulas'_errors_in_%_of_r²SCAN's_area": {"ZBL": 3.3, "Kr–C": -2.9, "Molière": 8.0}, "nuclear_stopping": {"Br on Nb": {"energy_in_the_laboratory_eV": 186, "eV_Å²": {"r²SCAN": 442.0, "ZBL": 456.0}}, "Nb on Br": {"energy_in_the_laboratory_eV": 216, "eV_Å²": {"r²SCAN": 514.0, "ZBL": 530.0}}}}, {"energy_eV": 300, "area_Å²": {"r²SCAN": 2.96, "LDA": 2.93, "PBE0": 2.96, "ωB97M-V": 2.96, "Hartree–Fock": 3.0, "MP2": 2.95, "CCSD(T)": 2.96, "ZBL": 3.0, "Kr–C": 2.88, "Molière": 3.32}, "formulas'_errors_in_%_of_r²SCAN's_area": {"ZBL": 1.3, "Kr–C": -2.7, "Molière": 12.2}, "nuclear_stopping": {"Br on Nb": {"energy_in_the_laboratory_eV": 558, "eV_Å²": {"r²SCAN": 821.0, "ZBL": 831.0}}, "Nb on Br": {"energy_in_the_laboratory_eV": 649, "eV_Å²": {"r²SCAN": 954.0, "ZBL": 967.0}}}}, {"energy_eV": 1000, "area_Å²": {"r²SCAN": 1.55, "LDA": 1.54, "PBE0": 1.55, "ωB97M-V": 1.55, "Hartree–Fock": 1.56, "MP2": 1.55, "CCSD(T)": 1.55, "ZBL": 1.61, "Kr–C": 1.56, "Molière": 1.85}, "formulas'_errors_in_%_of_r²SCAN's_area": {"ZBL": 3.6, "Kr–C": 0.3, "Molière": 18.9}, "nuclear_stopping": {"Br on Nb": {"energy_in_the_laboratory_eV": 1860, "eV_Å²": {"r²SCAN": 1440.0, "ZBL": 1490.0}}, "Nb on Br": {"energy_in_the_laboratory_eV": 2163, "eV_Å²": {"r²SCAN": 1670.0, "ZBL": 1730.0}}}}, {"energy_eV": 3000, "area_Å²": {"r²SCAN": 0.822, "LDA": 0.819, "PBE0": 0.821, "ωB97M-V": 0.822, "Hartree–Fock": 0.823, "MP2": 0.822, "CCSD(T)": 0.822, "ZBL": 0.832, "Kr–C": 0.811, "Molière": 0.949}, "formulas'_errors_in_%_of_r²SCAN's_area": {"ZBL": 1.3, "Kr–C": -1.2, "Molière": 15.5}, "nuclear_stopping": {"Br on Nb": {"energy_in_the_laboratory_eV": 5580, "eV_Å²": {"r²SCAN": 2280.0, "ZBL": 2310.0}}, "Nb on Br": {"energy_in_the_laboratory_eV": 6488, "eV_Å²": {"r²SCAN": 2650.0, "ZBL": 2690.0}}}}]}, "electronic_states": {"about": "In r²SCAN. The screening is the energy as a share of the bare nuclei's repulsion. The spin is the excess of electrons with one spin over those with the other, or 2S. Where S² is well over S(S + 1), the determinant mixes several spin states, and its spin needn't be the true ground state's. Other methods' spins are given where their lowest configuration's differs. A dipole is positive if the second atom's end is. The next configuration's energy is over the lowest's, and is given only where one that was run lies within 1 eV. It has to differ in its numbers of σ, π, δ or φ electrons, or of doubly filled orbitals.", "values": [{"distance_Å": 0.3, "screening": 0.131, "electrons": "30 σ, 32 π, 12 δ, 2 φ", "spin": 0, "S²": 1.0, "highest_filled_level_eV": -3.81, "dipole_D": -3.46, "spin_in_other_methods": {"LDA": 2, "PBE0": 2, "ωB97M-V": 2, "Hartree–Fock": 2}, "starts_tried": 20}, {"distance_Å": 0.35, "screening": 0.102, "electrons": "28 σ, 36 π, 12 δ", "spin": 0, "S²": 0.0, "highest_filled_level_eV": -5.89, "dipole_D": 1.01, "starts_tried": 9}, {"distance_Å": 0.4, "screening": 0.0814, "electrons": "28 σ, 36 π, 12 δ", "spin": 0, "S²": 0.0, "highest_filled_level_eV": -5.66, "dipole_D": 0.58, "starts_tried": 11}, {"distance_Å": 0.45, "screening": 0.0666, "electrons": "28 σ, 36 π, 12 δ", "spin": 0, "S²": 0.0, "highest_filled_level_eV": -5.16, "dipole_D": 0.12, "next_configuration_eV": 0.06, "starts_tried": 13}, {"distance_Å": 0.5, "screening": 0.0538, "electrons": "31 σ, 33 π, 12 δ", "spin": 2, "S²": 2.0, "highest_filled_level_eV": -3.94, "dipole_D": -1.12, "next_configuration_eV": 0.41, "starts_tried": 14}, {"distance_Å": 0.6, "screening": 0.0344, "electrons": "32 σ, 32 π, 12 δ", "spin": 0, "S²": 0.0, "highest_filled_level_eV": -3.72, "dipole_D": -2.86, "spin_in_other_methods": {"Hartree–Fock": 2}, "next_configuration_eV": 0.48, "starts_tried": 11}, {"distance_Å": 0.7, "screening": 0.0233, "electrons": "32 σ, 32 π, 12 δ", "spin": 0, "S²": 0.0, "highest_filled_level_eV": -3.66, "dipole_D": -3.1, "spin_in_other_methods": {"Hartree–Fock": 2}, "next_configuration_eV": 0.65, "starts_tried": 9}, {"distance_Å": 0.8, "screening": 0.0166, "electrons": "32 σ, 32 π, 12 δ", "spin": 0, "S²": 0.0, "highest_filled_level_eV": -3.61, "dipole_D": -3.33, "spin_in_other_methods": {"Hartree–Fock": 2}, "next_configuration_eV": 0.37, "starts_tried": 11}, {"distance_Å": 0.9, "screening": 0.0121, "electrons": "32 σ, 32 π, 12 δ", "spin": 0, "S²": 0.0, "highest_filled_level_eV": -3.61, "dipole_D": -3.12, "spin_in_other_methods": {"Hartree–Fock": 2}, "next_configuration_eV": 0.11, "starts_tried": 11}, {"distance_Å": 1.0, "screening": 0.00876, "electrons": "32 σ, 32 π, 12 δ", "spin": 0, "S²": 0.0, "highest_filled_level_eV": -3.62, "dipole_D": -2.09, "spin_in_other_methods": {"Hartree–Fock": 2}, "next_configuration_eV": 0.21, "starts_tried": 19}, {"distance_Å": 1.1, "screening": 0.00635, "electrons": "32 σ, 32 π, 12 δ", "spin": 0, "S²": 0.0, "highest_filled_level_eV": -3.55, "dipole_D": -0.9, "spin_in_other_methods": {"Hartree–Fock": 2}, "next_configuration_eV": 0.45, "starts_tried": 18}, {"distance_Å": 1.2, "screening": 0.00458, "electrons": "33 σ, 32 π, 11 δ", "spin": 2, "S²": 2.01, "highest_filled_level_eV": -3.85, "dipole_D": -1.36, "spin_in_other_methods": {"Hartree–Fock": 6}, "next_configuration_eV": 0.55, "starts_tried": 22}, {"distance_Å": 1.3, "screening": 0.00324, "electrons": "34 σ, 32 π, 10 δ", "spin": 0, "S²": 1.01, "highest_filled_level_eV": -4.07, "dipole_D": -0.87, "spin_in_other_methods": {"LDA": 2, "PBE0": 2, "ωB97M-V": 2, "Hartree–Fock": 4, "MP2": 2, "CCSD(T)": 2}, "next_configuration_eV": 0.36, "starts_tried": 22}, {"distance_Å": 1.4, "screening": 0.00222, "electrons": "34 σ, 32 π, 10 δ", "spin": 0, "S²": 1.01, "highest_filled_level_eV": -4.16, "dipole_D": -0.23, "spin_in_other_methods": {"LDA": 2, "PBE0": 2, "ωB97M-V": 2, "Hartree–Fock": 2, "MP2": 2, "CCSD(T)": 2}, "next_configuration_eV": 0.54, "starts_tried": 21}, {"distance_Å": 1.5, "screening": 0.00148, "electrons": "34 σ, 32 π, 10 δ", "spin": 0, "S²": 1.01, "highest_filled_level_eV": -4.12, "dipole_D": 0.14, "spin_in_other_methods": {"LDA": 2, "PBE0": 2, "ωB97M-V": 2, "Hartree–Fock": 2, "MP2": 2, "CCSD(T)": 2}, "next_configuration_eV": 0.43, "starts_tried": 20}, {"distance_Å": 1.6, "screening": 0.000938, "electrons": "34 σ, 32 π, 10 δ", "spin": 0, "S²": 1.01, "highest_filled_level_eV": -4.05, "dipole_D": 0.37, "spin_in_other_methods": {"LDA": 2, "PBE0": 2, "ωB97M-V": 2, "Hartree–Fock": 4, "MP2": 2, "CCSD(T)": 2}, "next_configuration_eV": 0.25, "starts_tried": 20}, {"distance_Å": 1.8, "screening": 0.000229, "electrons": "33 σ, 33 π, 10 δ", "spin": 4, "S²": 6.01, "highest_filled_level_eV": -3.26, "dipole_D": 0.86, "spin_in_other_methods": {"LDA": 2, "ωB97M-V": 2, "CCSD(T)": 2}, "next_configuration_eV": 0.21, "starts_tried": 27}, {"distance_Å": 2.0, "screening": -0.000171, "electrons": "33 σ, 33 π, 10 δ", "spin": 4, "S²": 6.01, "highest_filled_level_eV": -3.6, "dipole_D": 1.52, "next_configuration_eV": 0.53, "starts_tried": 18}, {"distance_Å": 2.2, "screening": -0.000376, "electrons": "33 σ, 33 π, 10 δ", "spin": 4, "S²": 6.02, "highest_filled_level_eV": -4.01, "dipole_D": 2.36, "next_configuration_eV": 0.35, "starts_tried": 23}]}, "convergence_with_the_basis": [{"distance_Å": 0.45, "r²SCAN_eV": {"double_zeta": 3079.7, "triple_zeta": 3056.2, "quadruple_zeta": 3052.6}, "triple_over_quadruple_in_%": 0.1}, {"distance_Å": 0.9, "r²SCAN_eV": {"double_zeta": 278.2, "triple_zeta": 276.8, "quadruple_zeta": 275.6}, "triple_over_quadruple_in_%": 0.5}, {"distance_Å": 1.4, "r²SCAN_eV": {"double_zeta": 33.12, "triple_zeta": 32.84, "quadruple_zeta": 32.68}, "triple_over_quadruple_in_%": 0.5}, {"distance_Å": 1.8, "r²SCAN_eV": {"double_zeta": 2.64, "triple_zeta": 2.625, "quadruple_zeta": 2.604}, "triple_over_quadruple_in_%": 0.8}], "against_VASP": {"about": "How close VASP's PAW files can come. These are other runs than those above: r²SCAN without spin and with Fermi smearing of 0.3 eV, for the pair and its atoms, so that both codes treat spin and occupations alike. The values are free energies. VASP had its PBE-made files, a cubic box of 11 Å and the stated cutoff. Its error is against PySCF with all electrons, and includes those of its frozen cores, its overlapping spheres, its cutoff and its box, and that of PySCF's basis. The box's reached 3.5% in tests with Cs, at 3 eV. VASP's error is given as a percentage only where the all-electron repulsion is over 3 eV. A null is a run that didn't converge or finish, as VASP's may not where its spheres overlap far.", "values": [{"distance_Å": 1.0, "all_electrons_eV": 179.2, "VASP_eV": {"Br and Nb_pv at 400 eV": 128.0, "Br and Nb_sv at 400 eV": 155.5, "Br_GW and Nb_sv_GW at 900 eV": 170.0}, "error_in_%": {"Br and Nb_pv at 400 eV": -28.6, "Br and Nb_sv at 400 eV": -13.2, "Br_GW and Nb_sv_GW at 900 eV": -5.1}}, {"distance_Å": 1.1, "all_electrons_eV": 117.4, "VASP_eV": {"Br and Nb_pv at 400 eV": 90.09, "Br and Nb_sv at 400 eV": 105.5, "Br_GW and Nb_sv_GW at 900 eV": 113.4}, "error_in_%": {"Br and Nb_pv at 400 eV": -23.3, "Br and Nb_sv at 400 eV": -10.2, "Br_GW and Nb_sv_GW at 900 eV": -3.5}}, {"distance_Å": 1.2, "all_electrons_eV": 77.17, "VASP_eV": {"Br and Nb_pv at 400 eV": 64.33, "Br and Nb_sv at 400 eV": 71.74, "Br_GW and Nb_sv_GW at 900 eV": 75.27}, "error_in_%": {"Br and Nb_pv at 400 eV": -16.6, "Br and Nb_sv at 400 eV": -7.0, "Br_GW and Nb_sv_GW at 900 eV": -2.5}}, {"distance_Å": 1.3, "all_electrons_eV": 49.92, "VASP_eV": {"Br and Nb_pv at 400 eV": 45.85, "Br and Nb_sv at 400 eV": 47.92, "Br_GW and Nb_sv_GW at 900 eV": 49.05}, "error_in_%": {"Br and Nb_pv at 400 eV": -8.2, "Br and Nb_sv at 400 eV": -4.0, "Br_GW and Nb_sv_GW at 900 eV": -1.7}}, {"distance_Å": 1.4, "all_electrons_eV": 31.44, "VASP_eV": {"Br and Nb_pv at 400 eV": 31.23, "Br and Nb_sv at 400 eV": 30.79, "Br_GW and Nb_sv_GW at 900 eV": 30.99}, "error_in_%": {"Br and Nb_pv at 400 eV": -0.7, "Br and Nb_sv at 400 eV": -2.1, "Br_GW and Nb_sv_GW at 900 eV": -1.5}}, {"distance_Å": 1.5, "all_electrons_eV": 19.05, "VASP_eV": {"Br and Nb_pv at 400 eV": 19.97, "Br and Nb_sv at 400 eV": 18.8, "Br_GW and Nb_sv_GW at 900 eV": 18.81}, "error_in_%": {"Br and Nb_pv at 400 eV": 4.8, "Br and Nb_sv at 400 eV": -1.3, "Br_GW and Nb_sv_GW at 900 eV": -1.3}}, {"distance_Å": 1.6, "all_electrons_eV": 10.73, "VASP_eV": {"Br and Nb_pv at 400 eV": 11.71, "Br and Nb_sv at 400 eV": 10.59, "Br_GW and Nb_sv_GW at 900 eV": 10.6}, "error_in_%": {"Br and Nb_pv at 400 eV": 9.1, "Br and Nb_sv at 400 eV": -1.3, "Br_GW and Nb_sv_GW at 900 eV": -1.1}}, {"distance_Å": 1.8, "all_electrons_eV": 1.402, "VASP_eV": {"Br and Nb_pv at 400 eV": 1.885, "Br and Nb_sv at 400 eV": 1.334, "Br_GW and Nb_sv_GW at 900 eV": 1.354}}, {"distance_Å": 2.0, "all_electrons_eV": -2.598, "VASP_eV": {"Br and Nb_pv at 400 eV": -2.411, "Br and Nb_sv at 400 eV": -2.633, "Br_GW and Nb_sv_GW at 900 eV": -2.628}}, {"distance_Å": 2.2, "all_electrons_eV": -4.06, "VASP_eV": {"Br and Nb_pv at 400 eV": -3.982, "Br and Nb_sv at 400 eV": -4.083, "Br_GW and Nb_sv_GW at 900 eV": -4.081}}]}, "notes_on_the_results": {"doubts": ["At 1.8 Å a coupled-cluster amplitude is over 0.25, so one determinant describes the pair poorly, and MP2 and CCSD(T) are less sure there."]}, "run_times": ["a free atom's levels in PySCF, in r²SCAN and then Hartree–Fock, to choose its frozen core, 2 runs (1 atoms): 5 to 13 s each on 16 vCPUs (AMD EPYC).", "all-electron runs of a free atom in PySCF: a search of its configurations in r²SCAN, and then LDA, PBE0, ωB97M-V, Hartree–Fock, MP2 and CCSD(T), 2 runs (1 atoms): 13 to 170 s each on 16 vCPUs (AMD EPYC).", "all-electron runs of the pair at each distance in PySCF: a search of its configurations in r²SCAN, and then LDA, PBE0, ωB97M-V, Hartree–Fock, MP2 and CCSD(T) (2 atoms): 3,591 s on 32 vCPUs (AMD EPYC).", "a search of the pair's configurations, in all-electron Hartree–Fock in PySCF (2 atoms): 1,583 s on 16 vCPUs (AMD EPYC).", "all-electron runs of a free atom in PySCF, from each high-spin filling of its s and d orbitals: r²SCAN, LDA, PBE0, ωB97M-V, Hartree–Fock, MP2 and CCSD(T) (1 atoms): 182 s on 16 vCPUs (AMD EPYC).", "all-electron r²SCAN single points without spin in PySCF, of the pair and its atoms (2 atoms): 140 s on 16 vCPUs (AMD EPYC)."]}